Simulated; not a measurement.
{"material": "amorphous SiO₂/largely crystalline HfO₂ with an oxide layer of 75% B and 25% Ti", "family": "dipole layers between amorphous silica and largely crystalline hafnia", "design": {"dopant": "B", "codopant": "Ti", "share": 25}, "added_cations_1e14_per_cm2": {"B": 5.44, "Ti": 1.81}, "method": "Learned potentials made this structure. NEP89 quenched the two films, and PET-MAD relaxed them, and then, with every mass set to 25 u, melted the middle of the stack at 5000 K, held it at 3200 K for 4.5 ps, cooled it to 1400 K in 9 ps and then to 100 K, and relaxed it. r²SCAN at 500 eV (PAW, Γ point, dipole correction) then relaxed it for up to 12 steps, towards 0.12 eV/Å. Atoms tagged 0 stayed where the potentials put them, and those tagged 2 moved as one body. The undoped stacks' and crystalline oxides' values were calculated beforehand in the DFT code, with the same PAW files. A threshold shift is the vacuum step of a blank, which is the same stack with a layer of HfO₂, less this stack's.", "check_against_measurements": "This method missed its check: for six elements, differences between mean shifts were 0.32 V off, where 0.25 was allowed and predicting no change gives 0.44. That supports a large change's direction, and not its size. The other quantities are unchecked. No measured shift was compared for B. Measured with Ti alone, in other stacks: about +0.25 V for 1 nm of its oxide (Maeng et al., Applied Physics Letters 96, 082905, 2010).", "limits": "There is no silicon channel, gate metal or fixed charge, and the layer was put at the interface by hand. The potentials have no explicit long-range electrostatics. PET-MAD's energies favour large dipoles more than r²SCAN's do, so it probably exaggerates differences between layers. The slab's free faces can set its gap. The melt's height is fixed by an assumed volume for each oxide, which the added thickness mostly repeats.", "note": "This is one small glass. Its step scatters from glass to glass by 0.6 to 1.2 V, depending on the layer, so only the mean of many is a prediction. A state's shares are as the DFT code divides it among the atoms, and another division would give other shares.", "zero_of_the_shifts": "The blank only adds HfO₂ to HfO₂, which should shift nothing, yet its vacuum step lies 0.26 ± 0.05 V from that of the stack with no layer, for an unknown cause. So the zero of these shifts is unsure by about that much, and those from the blank were mostly more negative than the measured ones. This layer's mean shift is negative from the blank and positive from the stack with no layer, so the calculation doesn't show which way it moves a threshold.", "threshold_shift_of_all_cells_V": {"mean": -0.088, "standard_error": 0.072, "cells": 128, "mean_from_the_stack_with_no_layer": 0.177}, "r2SCAN": {"vacuum_step_hafnia_less_silica_eV": -1.879, "slab_gap_eV": 3.383, "highest_filled_state_shares": {"O": 0.94, "Si": 0.0, "Hf": 0.05, "B": 0.01, "Ti": 0.0}, "lowest_empty_state_shares": {"O": 0.23, "Si": 0.0, "Hf": 0.06, "B": 0.0, "Ti": 0.71}, "threshold_shift_V": 0.286, "largest_force_left_eV_per_angstrom": 1.888, "dopants": {"B": {"effective_coordination_number": 3.09, "oxygen_bond_angstrom": 1.386, "share_of_its_oxygens_on_Si": 0.41, "share_of_its_oxygens_on_Hf": 0.53}, "Ti": {"effective_coordination_number": 3.37, "oxygen_bond_angstrom": 1.82, "share_of_its_oxygens_on_Si": 0.12, "share_of_its_oxygens_on_Hf": 0.75}}, "Si_O_Si_bridges": 41, "oxygens_on_one_Si": 14, "O_O_bonds": 0}, "structure_from_the_learned_potentials": {"cell_angstrom": [10.5, 10.5, 29.0], "elements": "O O O Si O O Si O O Si Si Si O O Si Si O Si O Si O Si Si Si O O Si O Si O O O Si Si O O Si O O Si O O Si O O O O O O O O O O Si O Si Si O O Si O O O O O O O O Si O O O O O O O Hf Hf Hf Hf Hf Hf O Hf O Hf O O O O Hf O Hf O O O Hf O O Hf O O O O O O Hf Hf O O O O Hf Hf O O O O O O O O O O Hf O O O O O Hf Hf Hf Hf O Hf O Hf O O O O O Hf O B B O O B Ti O O O O O B Ti O O B O O B O", "tags": "100100001000001110111101111100100010100001000010111100110001100001110101211222212111111212221122221122111111212121212111212221212211222212121221111111111111111111111", "positions_angstrom": [[0.898, 0.14, 13.075], [1.394, 6.51, 7.617], [8.62, 4.161, 5.36], [0.255, 6.84, 11.284], [8.257, 10.079, 8.899], [5.277, 7.773, 5.832], [3.845, 8.242, 6.399], [9.301, 0.424, 6.798], [5.46, 8.171, 10.408], [4.896, 7.31, 9.11], [1.675, 0.043, 8.985], [8.517, 4.153, 8.488], [9.757, 8.275, 7.531], [2.667, 0.768, 7.948], [8.507, 10.342, 10.516], [6.917, 2.454, 11.465], [5.957, 2.148, 12.737], [6.628, 7.547, 6.685], [4.156, 6.073, 9.863], [3.911, 6.043, 16.92], [3.83, 2.031, 9.974], [6.662, 7.968, 11.485], [4.367, 3.67, 6.402], [6.838, 8.016, 14.414], [10.026, 0.127, 10.98], [9.774, 5.609, 11.772], [8.275, 5.217, 11.329], [0.176, 7.924, 12.478], [2.022, 5.938, 6.234], [6.277, 7.185, 8.252], [7.86, 9.032, 11.248], [3.202, 4.806, 6.268], [3.911, 0.792, 6.938], [8.727, 9.536, 7.449], [6.29, 2.768, 9.97], [3.847, 7.892, 8.003], [1.026, 0.586, 11.55], [3.892, 2.138, 5.98], [4.679, 3.568, 7.992], [0.535, 7.675, 8.338], [0.061, 2.708, 6.528], [7.778, 3.784, 11.93], [7.195, 4.681, 6.03], [7.486, 8.92, 6.618], [1.434, 8.998, 8.581], [0.747, 5.16, 5.518], [8.1, 3.644, 17.518], [3.81, 9.864, 6.157], [10.33, 7.299, 9.773], [7.739, 1.118, 11.133], [7.319, 6.493, 15.074], [6.087, 8.75, 15.677], [7.202, 4.192, 7.568], [10.064, 4.243, 6.179], [7.287, 6.475, 11.545], [3.142, 5.576, 11.052], [5.148, 2.332, 8.92], [7.341, 6.294, 5.969], [0.371, 0.977, 8.784], [4.241, 5.271, 13.884], [2.052, 10.315, 10.537], [2.702, 7.331, 5.645], [9.688, 4.899, 7.631], [8.979, 2.593, 8.604], [5.714, 4.137, 5.552], [1.748, 6.338, 10.961], [2.96, 4.006, 10.894], [8.255, 5.008, 9.756], [9.943, 1.676, 7.653], [3.602, 5.921, 12.573], [5.21, 1.019, 7.934], [4.015, 6.043, 15.298], [10.024, 0.891, 23.64], [3.276, 7.018, 19.699], [7.796, 0.602, 17.796], [1.275, 3.284, 21.624], [3.027, 4.701, 22.106], [1.275, 2.039, 23.212], [8.28, 7.283, 23.215], [2.349, 1.79, 17.288], [6.527, 4.702, 22.105], [8.4, 4.413, 19.268], [2.348, 6.075, 17.309], [5.483, 2.535, 14.62], [10.031, 7.557, 15.581], [1.266, 9.605, 19.247], [6.831, 9.911, 20.005], [8.286, 8.533, 21.633], [3.758, 9.136, 15.829], [1.276, 5.812, 21.825], [10.027, 9.947, 22.118], [1.278, 8.533, 21.632], [8.135, 8.159, 19.397], [10.387, 4.784, 19.952], [10.03, 8.58, 23.595], [3.026, 8.582, 23.588], [8.276, 2.036, 23.21], [3.024, 3.334, 23.581], [5.843, 5.496, 13.591], [4.676, 8.338, 19.467], [10.025, 3.332, 23.586], [4.775, 0.563, 21.822], [9.745, 9.979, 19.91], [0.639, 7.755, 18.919], [0.954, 1.728, 15.903], [6.407, 7.392, 19.634], [7.873, 10.085, 16.086], [4.762, 3.737, 19.422], [4.778, 5.816, 21.817], [1.698, 2.094, 11.313], [6.524, 3.333, 23.576], [3.104, 9.715, 20.005], [3.024, 9.95, 22.114], [8.092, 1.054, 19.662], [3.031, 6.139, 23.634], [4.169, 1.832, 16.196], [8.278, 0.56, 21.826], [6.544, 4.647, 20.006], [1.535, 9.114, 15.232], [4.66, 7.487, 17.351], [3.026, 0.893, 23.637], [8.209, 8.506, 17.38], [1.274, 0.561, 21.827], [4.773, 3.289, 21.622], [6.526, 9.95, 22.114], [6.427, 2.173, 19.267], [6.528, 6.139, 23.633], [8.201, 8.91, 14.346], [8.282, 3.284, 21.624], [8.278, 5.812, 21.822], [0.001, 9.107, 14.063], [5.591, 1.15, 17.63], [4.774, 2.039, 23.206], [4.779, 7.286, 23.212], [10.027, 6.137, 23.638], [10.028, 4.699, 22.11], [9.402, 4.963, 16.095], [1.278, 7.284, 23.216], [2.121, 10.066, 17.35], [6.529, 8.581, 23.586], [2.908, 4.41, 20.02], [4.777, 8.538, 21.63], [6.524, 0.893, 23.634], [1.674, 6.048, 19.135], [9.626, 0.298, 15.345], [2.844, 2.657, 10.717], [10.148, 1.579, 15.651], [6.486, 1.044, 15.709], [1.355, 1.242, 19.089], [2.461, 9.401, 16.132], [0.851, 2.943, 19.62], [6.072, 8.146, 13.018], [4.646, 4.83, 17.724], [4.003, 2.036, 18.651], [5.153, 9.696, 17.748], [8.689, 6.292, 18.533], [4.859, 8.761, 16.594], [8.921, 6.7, 16.514], [9.227, 2.584, 15.726], [1.461, 3.517, 18.045], [8.917, 3.732, 16.419], [3.958, 3.711, 14.127], [9.529, 2.483, 19.47], [6.662, 5.277, 14.642], [6.716, 4.056, 15.203]]}, "structure_after_r2SCAN": {"cell_angstrom": [10.5, 10.5, 29.0], "elements": "O O O Si O O Si O O Si Si Si O O Si Si O Si O Si O Si Si Si O O Si O Si O O O Si Si O O Si O O Si O O Si O O O O O O O O O O Si O Si Si O O Si O O O O O O O O Si O O O O O O O Hf Hf Hf Hf Hf Hf O Hf O Hf O O O O Hf O Hf O O O Hf O O Hf O O O O O O Hf Hf O O O O Hf Hf O O O O O O O O O O Hf O O O O O Hf Hf Hf Hf O Hf O Hf O O O O O Hf O B B O O B Ti O O O O O B Ti O O B O O B O", "tags": "100100001000001110111101111100100010100001000010111100110001100001110101211222212111111212221122221122111111212121212111212221212211222212121221111111111111111111111", "positions_angstrom": [[1.13, 0.291, 13.027], [1.394, 6.51, 7.617], [8.62, 4.161, 5.36], [0.356, 6.79, 11.307], [8.257, 10.079, 8.899], [5.277, 7.773, 5.832], [3.845, 8.242, 6.399], [9.301, 0.424, 6.798], [5.46, 8.21, 10.39], [4.896, 7.31, 9.11], [1.675, 0.043, 8.985], [8.517, 4.153, 8.488], [9.757, 8.275, 7.531], [2.667, 0.768, 7.948], [8.563, 10.363, 10.5], [6.963, 2.48, 11.394], [5.973, 2.221, 12.643], [6.628, 7.547, 6.685], [4.134, 6.085, 9.845], [4.349, 6.437, 16.749], [3.871, 2.001, 9.963], [6.719, 8.0, 11.395], [4.367, 3.67, 6.402], [7.208, 8.184, 14.269], [10.067, 0.195, 11.022], [9.703, 5.763, 11.872], [8.284, 5.264, 11.304], [0.521, 7.947, 12.417], [2.022, 5.938, 6.234], [6.277, 7.185, 8.252], [7.969, 8.999, 11.171], [3.202, 4.806, 6.268], [3.911, 0.792, 6.938], [8.727, 9.536, 7.449], [6.337, 2.787, 9.909], [3.847, 7.892, 8.003], [1.092, 0.7, 11.496], [3.892, 2.138, 5.98], [4.679, 3.568, 7.992], [0.535, 7.675, 8.338], [0.061, 2.708, 6.528], [7.83, 3.803, 11.868], [7.195, 4.681, 6.03], [7.486, 8.92, 6.618], [1.434, 8.998, 8.581], [0.747, 5.16, 5.518], [9.108, 3.76, 17.253], [3.81, 9.864, 6.157], [10.449, 7.261, 9.803], [7.752, 1.111, 11.124], [7.636, 6.65, 14.91], [6.566, 8.972, 15.551], [7.202, 4.192, 7.568], [10.064, 4.243, 6.179], [7.22, 6.471, 11.379], [3.248, 5.536, 11.107], [5.148, 2.332, 8.92], [7.341, 6.294, 5.969], [0.371, 0.977, 8.784], [4.51, 5.506, 13.834], [2.092, 10.368, 10.523], [2.702, 7.331, 5.645], [9.688, 4.899, 7.631], [8.979, 2.593, 8.604], [5.714, 4.137, 5.552], [1.722, 5.983, 11.038], [3.344, 3.947, 11.126], [8.39, 5.038, 9.748], [9.943, 1.676, 7.653], [3.811, 6.099, 12.527], [5.21, 1.019, 7.934], [4.395, 6.472, 15.132], [10.639, 1.51, 23.373], [3.276, 8.096, 19.253], [8.353, 0.904, 17.492], [1.89, 3.903, 21.357], [3.642, 5.32, 21.838], [1.89, 2.658, 22.945], [8.896, 7.902, 22.948], [2.907, 1.96, 17.205], [7.142, 5.321, 21.838], [8.934, 4.512, 19.041], [2.794, 6.399, 17.195], [5.766, 2.769, 14.526], [10.488, 7.706, 15.471], [2.011, 9.652, 19.14], [7.175, 10.604, 19.768], [8.901, 9.152, 21.366], [4.276, 9.473, 15.604], [1.892, 6.431, 21.558], [10.643, 10.566, 21.851], [1.893, 9.152, 21.365], [8.956, 8.286, 19.068], [10.89, 5.169, 19.7], [10.646, 9.198, 23.328], [3.641, 9.2, 23.321], [8.891, 2.655, 22.943], [3.64, 3.953, 23.313], [6.123, 5.54, 13.508], [5.278, 8.913, 19.238], [10.64, 3.951, 23.318], [5.391, 1.182, 21.554], [10.356, 10.362, 19.622], [0.719, 7.966, 18.989], [1.5, 1.8, 15.85], [7.029, 7.986, 19.4], [8.314, 10.312, 15.853], [5.411, 4.244, 19.172], [5.393, 6.435, 21.55], [1.747, 2.206, 11.232], [7.139, 3.952, 23.309], [3.832, 10.39, 19.794], [3.639, 10.568, 21.847], [8.794, 1.251, 19.333], [3.646, 6.758, 23.366], [4.674, 2.034, 16.121], [8.893, 1.178, 21.559], [7.141, 5.2, 19.744], [2.036, 9.209, 15.077], [5.089, 7.868, 17.216], [3.641, 1.512, 23.369], [8.771, 8.81, 17.19], [1.889, 1.18, 21.56], [5.389, 3.908, 21.355], [7.141, 10.569, 21.846], [7.294, 2.816, 18.902], [7.143, 6.758, 23.366], [8.603, 9.02, 14.153], [8.897, 3.903, 21.357], [8.894, 6.431, 21.554], [0.437, 9.171, 13.981], [6.242, 1.539, 17.501], [5.39, 2.658, 22.939], [5.394, 7.904, 22.944], [10.642, 6.756, 23.37], [10.643, 5.318, 21.843], [9.864, 5.145, 15.543], [1.893, 7.903, 22.949], [2.644, 10.144, 17.211], [7.144, 9.2, 23.318], [3.649, 5.227, 19.763], [5.392, 9.157, 21.362], [7.139, 1.512, 23.367], [2.071, 6.437, 18.996], [10.138, 0.402, 15.215], [2.979, 2.678, 10.76], [10.725, 1.671, 15.431], [6.96, 1.328, 15.516], [1.964, 1.423, 18.958], [2.964, 9.58, 15.948], [1.452, 3.098, 19.514], [6.289, 8.24, 12.973], [5.197, 5.244, 17.448], [4.69, 2.48, 18.522], [5.69, 10.083, 17.519], [9.121, 6.416, 18.138], [5.34, 9.096, 16.408], [9.323, 6.75, 16.212], [9.915, 2.754, 15.273], [2.092, 3.697, 17.977], [9.629, 3.878, 16.009], [4.2, 3.989, 14.249], [10.164, 2.745, 19.461], [6.967, 5.412, 14.557], [7.072, 4.235, 15.185]]}, "run_times": ["melt and quench of 2 cells with the learned potential PET-MAD, 64 runs (165 atoms): 2,406 to 5,073 s each on 4 vCPUs (AMD EPYC, Intel Xeon).", "r²SCAN relaxation, 128 runs (165 atoms): 118 to 1,093 s each on 16 vCPUs (AMD EPYC, Intel Xeon).", "HSE06 single point, 4 runs (165 atoms): 463 to 652 s each on 16 vCPUs (AMD EPYC, Intel Xeon)."]}